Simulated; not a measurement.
{"property": "adsorption energy", "adsorbate": "SiMe3Cl", "adsorbate_name": "chlorotrimethylsilane", "adsorbate_formula": "C3H9ClSi", "surface": "bare monoclinic WO₃(001)", "series": ["Adsorption of trimethylsilyl compounds, Me3SiX, on bare monoclinic WO₃(001), changing the group X", "Adsorption of SiMe3Cl on bare oxides, changing the oxide"], "definition": "The energy of the slab with one adsorbate, less those of the relaxed clean slab and the free adsorbate, so that a negative one means binding. It has no zero-point, thermal or spin–orbit term.", "method": "Plane-wave PAW DFT, with a dipole correction and Gaussian smearing of 0.01 eV, extrapolated to none. r²SCAN+rVV10 relaxed the slabs at a cutoff of 570 eV with a shifted 2×2 mesh. rev-vdW-DF2, RPBE-D3, HSE06-D3 and ωB97M-V are self-consistent single points on those structures, at 510 eV (570 for ωB97M-V). D3 is the dftd3 library's, with zero damping for RPBE and Becke–Johnson damping for HSE06. The free adsorbate is in a box, at Γ, relaxed from a conformer that the learned potential OrbMol chose. The DFT code's cutoffs are the middle of a smooth edge, and its single points have its search for lower electronic states. The slab's runs have no spin, and that with the adsorbate was tested for a magnetic state.", "slab": "The slab was cut from the bulk crystal, with 4 layers of octahedra, of which the lowest 2 are held. Half of the outer W keep their upright O. Its back is bare and relaxed. Its cell has 96 O and 32 W, and one adsorbate on one side, which is 0.92 per nm².", "search": "The learned potential PET-MAD with D3 and another learned potential proposed poses from 240 starts and 48 further moves. DFT took a few steps in 10 trials, and went on to relax 5. The search was for the whole molecule, and didn't look for its reactions, whose products may lie much lower. Starts were put in contact, so a barrier may lie between the gas and a structure here.", "known_errors": "Against 25 measured energies of small molecules on bare MgO, TiO₂ and ZnO, r²SCAN+rVV10 passed our check. It missed them by 0.12 eV on average (20% of their mean), always binding too strongly, and changes between like cases by 0.08 eV (23%). The other methods' errors in the energies were 9% in rev-vdW-DF2, 17% in RPBE-D3, 24% in HSE06-D3 and 19% in ωB97M-V. None of those adsorbates had Cl or Si, so this case counts as unchecked. In 76 adsorptions of molecules on silicon and, less often, its oxide and nitride, mostly weak ones, the mean differences from our values corrected to CCSD(T) were 8% (0.05 eV) for r²SCAN+rVV10, 10% for rev-vdW-DF2, 12% for ωB97M-V, 15% for RPBE-D3 and 17% for HSE06-D3. In 70 random cases, two searches that were at least as thorough as this one differed by over 0.05 eV in five (by up to 1.2 eV, or about 50%), and in a sixth only one of them found a minimum with the molecule whole. So a lower structure is missed in a few per cent or more. In 25 cases, 1.3 to 2 times the area moved the energy by 0.02 eV on average (1%), and 0.19 at most. In 27 cases on nine crystalline faces, a slab half as thick again moved it by 0.01 eV on average (1%) and 0.08 at most, but on rutile TiO₂(110) the thickness moved it by up to 0.3 eV (12%).", "notes": ["The crystal's relaxed lattice is up to 2.5% from the measured one (Acta Cryst. B 25, 1420), and the slab's W planes lie 3 to 4% further apart than in that relaxed crystal."], "adsorption_energy_eV": {"r²SCAN+rVV10": -0.8, "rev-vdW-DF2": -0.62, "RPBE-D3": -0.66, "HSE06-D3": -0.86, "ωB97M-V": -0.82}, "agreement": "The 5 functionals agree on the sign. They span 0.24 eV, or 30% of r²SCAN+rVV10's value.", "log10_of_the_desorption_rate_per_s": {"about": "Only an estimate, which takes the binding energy for the barrier. Its prefactor of 1e16 per second is assumed, and could be off by two or three powers of ten. Each 0.1 eV of error in the energy is about another, and r²SCAN+rVV10 mostly binds too strongly, so the true rate is probably higher, and may lie outside the range. A reaction may come first.", "150 °C": {"r²SCAN+rVV10": 6, "range_over_the_functionals": [6, 9]}, "300 °C": {"r²SCAN+rVV10": 9, "range_over_the_functionals": [8, 11]}}, "in_r²SCAN+rVV10": {"geometry": {"about": "A bond here is a distance within 0.4 Å of the sum of two covalent radii, or 0.3 Å with H.", "binding": "Its Cl is bonded to 1 W of the surface.", "bonds_to_the_surface": {"adsorbate Cl (which had bonds to 1 Si) to surface W (which had bonds to 5 O)": {"ang": [2.88], "bond_index_ICOBI": [0.18]}}, "height_of_its_lowest_Cl_over_the_outermost_O_ang": 0.48, "its_most_changed_bonds_free_and_adsorbed_ang": {"Si–Cl": [[2.081, 2.127]]}, "largest_move_in_the_slab_but_for_H_ang": {"O": 0.16}, "shortest_distance_to_its_periodic_images_ang": 6.44}, "parts_of_the_energy_eV": {"straining_the_slab": 0.12, "straining_the_adsorbate": 0.07, "between_its_periodic_images_without_the_slab": 0.0, "joining_the_two_in_those_shapes": -0.99}, "rVV10's_term_within_the_whole_eV": -0.44, "bader_charges_e": {"net_on_the_adsorbate's_atoms": 0.09, "at_its_closest_bonds_before_and_after": {"adsorbate Cl (which had bonds to 1 Si)": [-0.81, -0.76], "surface W (which had bonds to 5 O)": [3.13, 3.13]}}, "dipole_of_the_free_adsorbate_debye": 2.26, "shift_of_the_vacuum_level_on_adsorption_eV": -0.92, "other_relaxed_structures": [{"binding": "It is split into C2H6ClSi (bonded to the surface's O) and CH3O (with O from the slab, with no bond to the surface). Within the adsorbate 1 Si–C bond opened. Within the slab 1 W–O bond opened and 1 W–O bond formed.", "energy_from_the_same_zero_eV": -0.52}], "structure": {"about": "In Å, from the slab's nearest atom, with z along the outward normal.", "cell_ang": [[10.416, 0.0, 0.0], [-0.042, 10.416, 0.0], [0.0, 0.0, 37.0]], "adsorbate": ["Si 2.34 -1.85 1.89", "C 2.64 -0.05 1.61", "H 1.88 0.56 2.11", "H 3.62 0.22 1.99", "H 2.62 0.21 0.55", "C 2.96 -2.39 3.55", "H 2.37 -1.91 4.34", "H 2.88 -3.47 3.68", "H 4.00 -2.10 3.69", "C 0.64 -2.52 1.55", "H 0.58 -3.56 1.87", "H -0.12 -1.94 2.09", "H 0.40 -2.48 0.49", "Cl 3.60 -2.87 0.52"], "nearest_atoms_of_the_slab": ["O 0.00 0.00 0.00", "O 0.45 -5.62 0.05", "O 1.57 1.43 -1.70", "O 1.83 -1.24 -1.69", "O 1.60 -3.84 -1.69", "O 5.65 -0.39 0.06", "O 4.15 1.11 -1.70", "W 2.97 -2.63 -2.28", "O 4.16 -4.11 -2.17", "O -0.75 -1.56 -2.15", "O 5.32 -5.35 0.02", "O -1.06 -4.13 -1.72", "O 4.43 -1.48 -2.18", "W 0.36 0.00 -1.65", "W 0.48 -5.33 -1.61", "W 3.06 2.46 -2.37", "W 5.68 -0.11 -1.60", "W 5.61 -5.24 -1.64", "W -2.14 -2.76 -2.35"]}}, "orbital_levels_from_the_vacuum_eV": {"about": "A thin slab's edges differ from a thick crystal's, and may be those of either face. An empty level within 1.2 eV of the vacuum is left out.", "r²SCAN+rVV10": {"clean_slab_over_the_whole_zone": {"highest_filled": -8.24, "lowest_empty": -6.9}, "free_adsorbate": {"highest_filled": -7.3}, "clean_slab_on_the_mesh": {"highest_filled": -8.37, "lowest_empty": -6.31}, "with_the_adsorbate_on_the_mesh": {"highest_filled": -7.46, "lowest_empty": -5.39, "shares_of_those_on_the_adsorbate": [0.01, 0.0]}}, "HSE06": {"clean_slab_over_the_whole_zone": {"highest_filled": -8.99, "lowest_empty": -6.78}, "free_adsorbate": {"highest_filled": -7.95}, "clean_slab_on_the_mesh": {"highest_filled": -9.12, "lowest_empty": -6.17}, "with_the_adsorbate_on_the_mesh": {"highest_filled": -8.16, "lowest_empty": -5.26, "shares_of_those_on_the_adsorbate": [0.93, 0.0]}}}, "runs_below": "They are those on the slab with its adsorbate, and any that ran out of memory. The references' had like inputs, and are left out with their warnings. The first steps were stopped after six on purpose, which the DFT code can call a failure.", "run_times": ["relaxations with a learned potential, and not DFT (142 atoms): 48 s on one shared H100.", "search for poses with the learned potential PET-MAD-S 1.6.0 and D3 (142 atoms): 2,195 s on 16 vCPUs (AMD EPYC).", "r²SCAN+rVV10 first steps from several poses in the DFT code, 3 runs (142 atoms): 983 to 1,365 s each on 8 vCPUs (AMD EPYC, Intel Xeon).", "r²SCAN+rVV10 relaxation, 5 runs (142 atoms): 222 to 916 s each on 8 vCPUs (AMD EPYC, Intel Xeon).", "r²SCAN+rVV10 single point, 4 runs (142 atoms): 378 to 1,062 s each on 16 vCPUs (AMD EPYC).", "r²SCAN+rVV10 relaxation (142 atoms): 1,297 s on 16 vCPUs (AMD EPYC).", "rev-vdW-DF2 and RPBE single points (142 atoms): 175 s on 8 vCPUs (Intel Xeon).", "HSE06 single point (142 atoms): 1,035 s on 16 vCPUs (AMD EPYC).", "run in the DFT code that needed more memory: 3,207 s on 16 vCPUs (AMD EPYC).", "ωB97M-V single point (142 atoms): 1,713 s on 32 vCPUs (AMD EPYC)."]}